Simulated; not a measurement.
{"formula": "NiPdAu2", "space_group": "P4/mmm", "property": "electric field gradients and quadrupole couplings", "method": {"name": "r²SCAN", "program": "our DFT code", "known_error": "These runs use our DFT code's usual PAW data, as the ground state did."}, "notes": ["The gradients are for atoms at rest. Vzz is the tensor's principal value of largest size. A coupling is the size of eQVzz/h, for the isotope's tabulated quadrupole moment Q (Stone, IAEA, INDC(NDS)-0833, 2021).", "Spin–orbit coupling is left out, which can move the gradients at and beside Au. In our tests it moved some heavy elements' by next to nothing, and Bi's in Bi₂Se₃ by over half.", "The gradients are those of the magnetic state, whose order, uneven filling of the orbitals or slight distortion can give a site a gradient or an asymmetry that the structure's symmetry forbids. Where it makes a site's atoms differ, the largest is given. An NQR line leaves out the hyperfine field of that order, which would split it.", "The remaining notes are on the crystal's structure and ground state.", "r²SCAN can give a metal moments that are too large, or that the real one lacks, and can choose the wrong order."], "caution": "Some of these results are doubtful; see the notes after them.", "structure": {"cell": {"a": 2.9, "c": 7.204}, "sites": [["Ni", "1a", 0, 0, 0], ["Pd", "1b", 0, 0, 0.5], ["Au", "2h", 0.5, 0.5, 0.231]], "relaxed_in": "r²SCAN", "starting_structure": "a calculated one from the Alexandria database"}, "values": {"sites": {"Ni": {"Vzz_1e21_V_per_m2": -7.79, "asymmetry": 0.07, "isotope": "61Ni", "quadrupole_coupling_size_MHz": 30.5, "highest_NQR_line_MHz": 15.3}, "Pd": {"Vzz_1e21_V_per_m2": -0.35, "asymmetry": 0.37, "isotope": "105Pd", "quadrupole_coupling_size_MHz": 5.63, "highest_NQR_line_MHz": 1.65}, "Au": {"Vzz_1e21_V_per_m2": -1.83, "asymmetry": 0.62, "Vzz_axis": "at right angles to c (towards a neighbouring Au)", "isotope": "197Au", "quadrupole_coupling_size_MHz": 24.1, "highest_NQR_line_MHz": 12.8}}}, "ground_state": {"method": "r²SCAN", "program": "our DFT code", "energy_above_hull_meV_per_atom": 85, "magnetic_order": "antiferromagnetic"}, "notes_on_the_results": {"notes": ["By Löwdin's projections in our DFT code, Au's d orbitals hold 9.71 electrons, and dxy + dx²−y² − (dxz + dyz)/2 − dz² is 0.00, with z along the axis of Vzz. These counts move charge from anions to cations, so they compare only between sites with like neighbours, and to about 0.03 electron. A positive imbalance makes Vzz more positive, but uneven p orbitals, which aren't counted, often outweigh it.", "The gradient at Pd is what is left of large parts that cancel. In our repeats of gradients over 0.3 × 10²¹ V/m² that passed our other checks, our DFT code's and VASP's sizes differed by over a quarter at 3 of 36 sites of Pd.", "The gradient at Au is less sure than the known error says. Those of linear gold(I) were 11 to 38% too small, and those of square-planar gold(III) up to 1.9 mm/s off, most of all where the measured one is near zero.", "The gradient at Ni is less sure than the known error says. In our repeats of gradients over 0.3 × 10²¹ V/m² that passed our other checks, our DFT code's and VASP's sizes differed by over a quarter at 17 of 48 sites of Ni, against 4% of the sites of most other elements.", "At Ni and Pd, a coarser mesh of k-points may change the gradient by up to a quarter, or by 0.04 × 10²¹ V/m² where it is small."]}, "run_times": {"this_property": ["Our DFT code, r²SCAN single point with electric field gradients (8 atoms, 3,200 k-points, spin-polarised): 2.3 min on 16 vCPUs (Intel Xeon).", "Our DFT code, r²SCAN single point with electric field gradients on a coarser k-mesh as a check (8 atoms, 1,584 k-points, spin-polarised): 42 s on 16 vCPUs (Intel Xeon).", "Our DFT code, r²SCAN single point (8 atoms, 1,728 k-points, spin-polarised): 2.6 min on 16 vCPUs (Intel Xeon).", "Together these used 91 vCPU-minutes."]}}